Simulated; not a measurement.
{"fragment": "Ni(cyclo[CCHCHCHCH])", "formula": "NiC5H4", "face": "NiSi₂(111)", "about": "Part of a network of reactions for the thermal atomic layer deposition of NiSi2 on itself. The slab was cut from the crystal at rev-vdW-DF2's lattice (a = 5.437 Å), and is 10.9 Å thick, with its lowest 50% of atoms held and Si outermost. In rev-vdW-DF2 it had the lowest surface energy of 18 endings of 9 low-index faces that aren't polar, each in its smallest cell, at chemical potentials midway between those of the film's equilibria with its two neighbouring solids. In rev-vdW-DF2's tests of this slab with Cl, CO and an adatom, a finer k-mesh than the energies' moved an energy of adsorption by up to 0.02 eV (2.5%), a wider cell (where the site was the same) by 0.009 eV (1.1%), and more held layers by 0.01 eV (1.2%), where the percentages are of those energies' mean size.", "method": "Plane-wave PAW DFT. rev-vdW-DF2 made the structures and vibrations, from starts that learned potentials proposed, and r²SCAN+rVV10, optB88-vdW and RPBE are single points on those structures. optB88-vdW is close kin to rev-vdW-DF2, so their agreement shows little, and RPBE has no dispersion, so it binds large fragments too weakly. A star marks what is adsorbed. Each fragment is alone in its cell on a clean face, where a film that grows is crowded and rough. Energies are electronic, with no zero-point energy unless they say so. The slab is Ni36Si72, with its lowest 54 atoms held, in a cell of 1.15 nm² by 27.5 Å, with a dipole correction. Its k-mesh is 2×2 shifted for structures and 3×3 shifted for energies, which are extrapolated from a Gaussian smearing of 0.2 eV. Each energy had a search for lower electronic states. rev-vdW-DF2's also tested for a magnet, and the other methods have spin only where it found one. Free molecules and solids were relaxed in rev-vdW-DF2 too, in cells and meshes of their own, and each method has one cutoff for them and the slab. Atoms count as bonded within 1.22 times the sum of their covalent radii plus 0.1 Å, and hollows of different stacking aren't told apart. Wavenumbers are with the slab held still, so by the reduced mass the stretch of a bond to one of its atoms is too low, by up to about half where that atom is much the lighter.", "search": "The learned potential PET-MAD relaxed 112 starts, which were made by docking it at random sites. It then tried 96 changes to the lowest. Another learned potential relaxed 144 more starts. DFT relaxed 5 of the proposed structures.", "known_errors": ["Against 9 binding energies of H, O and small molecules on Ru, Rh and Ir, derived from measurements, the mean absolute error was 0.33 eV (29% of the mean size) in rev-vdW-DF2, 0.49 (43%) in r²SCAN+rVV10, 0.33 (29%) in optB88-vdW and 0.29 (25%) in RPBE. In rev-vdW-DF2, all of them were too strong. RPBE's error is mostly that of NH₃ and two alkanes, which it binds too weakly or not at all. In rev-vdW-DF2, 7 differences between them of over 0.2 eV (0.61 on average) were 25% off, and 100% had the right sign. So rev-vdW-DF2 missed our pass mark (0.2 eV and 25%, with differences under 50% off and 85% right in sign). Trends between faces are barely tested. No measured case had a halogen, a precursor or a large ligand, or was on Mo or a compound.", "In all 26 whole reactions that were checked against tabulated enthalpies (of metal halides, carbonyls and RuO₄), all four methods put the way from the gaseous precursor to the film too far uphill, by a mean 1.6 to 1.9 eV a molecule (47% to 57% of the mean size). Their spread doesn't show this error, and how it's shared among the steps is unknown.", "A random 75 early fragments were searched again, about three times as hard and from another seed. In rev-vdW-DF2 that found a state over 0.1 eV lower (3% of a mean formation energy) in 6 of them, by at most 0.8 eV. The larger ones among them had had about 50 to 65 starts on PET-MAD, where later ones have 112."], "formation_energy_eV": {"reaction": "Ni(solid) + 5 CH4(g) → Ni(cyclo[CCHCHCHCH])* + 8 H2(g)", "rev-vdW-DF2": 5.03, "r²SCAN+rVV10": 5.65, "optB88-vdW": 5.0, "RPBE": 6.26, "range": "1.26 eV, 23% of their mean size (0.65 eV without RPBE)", "signs": "agree"}, "in_rev-vdW-DF2": {"bonded": "Ni to 1 Ni and 2 Si; C to 1 Si", "bonds_to_the_slab_Å": {"Ni1–Si(s)": [2.35, 2.35], "Ni1–Ni(s)": [2.4], "C2–Si(s)": [1.87]}, "own_bonds_Å": {"Ni1–C2": 2.11, "Ni1–C3": 2.1, "C2–C3": 1.44, "Ni1–C5": 2.12, "C3–C5": 1.43, "Ni1–C7": 2.12, "C5–C7": 1.43, "Ni1–C9": 2.1, "C2–C9": 1.44, "C7–C9": 1.43}, "bader_charge_e": -0.76, "bader_charges_e": {"Ni1": 0.14, "C2": -0.74, "C3": -0.11, "C5": -0.1, "C7": -0.1, "C9": -0.11}, "work_function_eV": {"clean": 4.74, "with_it": 4.29}, "d_band_centre_of_the_bonded_atoms_when_clean_eV": -2.67, "largest_move_of_a_slab_atom_Å": 0.21, "poses_and_their_eV_above_it_on_the_structures_mesh": [["Ni to 1 Ni and 2 Si; C to 1 Si", 0.0], ["Ni to 3 Ni and 4 Si; C to 1 Si (×2)", 0.61], ["Ni to 3 Ni and 4 Si; C to 1 Si", 0.72]], "structure_Å": "Ni1 0.00 0.00 1.45; C2 1.80 -1.04 1.82; C3 1.84 0.27 2.43; H4 2.55 1.05 2.19; C5 0.77 0.37 3.38; H6 0.57 1.24 4.01; C7 0.06 -0.86 3.38; H8 -0.79 -1.12 4.01; C9 0.69 -1.73 2.43; H10 0.36 -2.74 2.19; Ni(s) 0.32 -0.19 -0.93; Si(s) 0.20 1.92 0.12; Si(s) -1.56 -1.13 0.12; Si(s) 2.25 -1.30 0.02"}, "doubts": ["Some of these results are doubtful; see the notes after them."], "notes_on_the_results": {"doubts": ["In DFT 2 of its 5 starts didn't stay whole, and the lowest of those became Ni* + cyclo[CCHCHCHCH]*, so this minimum may be a high and short-lived one, whose energy is no guide to how strongly the face binds it."]}, "run_times": ["a search for a fragment's poses with the learned potential PET-MAD (118 atoms): 1,171 s on 16 vCPUs (AMD EPYC).", "relaxations with a learned potential, and not DFT (118 atoms): 19 s on one shared H100.", "rev-vdW-DF2 relaxation of a slab, 6 runs (108 to 118 atoms): 33 to 983 s each on 16 vCPUs (AMD EPYC, Intel Xeon).", "rev-vdW-DF2 single point on a slab, with a search for lower electronic states, 3 runs (108 to 118 atoms): 26 to 480 s each on 16 vCPUs (AMD EPYC).", "r²SCAN+rVV10 single point on a slab, with a search for lower electronic states, 2 runs (108 to 118 atoms): 128 to 278 s each on 16 vCPUs (AMD EPYC).", "optB88-vdW single point on a slab, with a search for lower electronic states, 2 runs (108 to 118 atoms): 47 to 88 s each on 16 vCPUs (AMD EPYC).", "RPBE single point on a slab, with a search for lower electronic states, 2 runs (108 to 118 atoms): 45 to 92 s each on 16 vCPUs (AMD EPYC).", "rev-vdW-DF2 force constants of an adsorbate by finite differences in the DFT code, 2 runs (118 atoms): 618 to 809 s each on 16 vCPUs (AMD EPYC)."]}